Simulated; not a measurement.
{"material": "La₂Ni₃ on InGaP₂(110)", "family": "metallic compounds on III–V and II–VI semiconductors", "design": {"semiconductor": "InGaP2", "face": "(110)", "contact": "La2Ni3"}, "name": "La₂Ni₃ on InGaP₂(110)", "semiconductor": "InGaP2", "semiconductor_face": "(110)", "contact": "La2Ni3", "contact_structure": "relaxed from COD 1540869", "contact_space_group": "Cmce", "spin": "none, so any magnetic order is left out", "terminating_element": null, "segregated_element": null, "method": "Periodic cells of alternating semiconductor and contact, each with two interfaces and its own orientation of the contact, which takes the strain. The learned potential PET-MAD chose each cell's endings and arrangement. Our DFT code then relaxed all but the semiconductor's middle in r²SCAN (PAW, 480 eV). A barrier joins r²SCAN's Fermi level to the bulk's HSE06 band edges through the electrostatic potential in that middle, with spin–orbit coupling in the valence edge. It and the interface energy are means of the cell's two interfaces. The interface energy is against the bulk semiconductor and the strained contact, whose strain energy is the learned potential's, at the chemical potentials given, which are in the middle of any range that is left free, and against the pure element for any added atoms. That with no reservoir has each cell at the potentials that favour it least, of those that the two crystals allow with the difference between the two mixed elements held as given. A relaxation has settled once its forces are under 0.12 eV/Å and the next step promises under 0.03 eV, or once they are under 0.35 eV/Å and two steps have gained under 0.03 eV.", "check_against_measurements": {"summary": "This method failed its comparison with measurements on such contacts. Against 47 published barriers of cleanly laid contacts on III–V crystals, nearly all pure metals and two on an antimony-covered face, it was 0.30 eV off (root mean square), and 0.19 eV too low on average. The difference between two contacts on one crystal was 0.22 eV off, which is worse than the 0.17 eV of predicting none, though the difference between two semiconductors under one metal did beat that. These compounds, the ordered alloys and interface energies are unchecked. So these values are this method's, and aren't known to be a real contact's.", "properties": {}}, "notes": ["every interface is clean and at 0 K; the search lets the outer 3 to 4 Å of each crystal mix, which for a reactive metal can take up most or all of the contact, as that may be only 11 Å thick", "the search is short and can miss the lowest arrangement, and the barriers have no image lowering or band bending", "the k-mesh is shifted to leave out the zone's centre, so states at a band's very edge aren't sampled; a negative barrier means that the Fermi level lies in the band, and its size is rough", "VASP supplied the band edges' small steps from the k-mesh to the true extrema, and the spin–orbit shift", "the two mixed elements' chemical potentials differ as the energies of formation of InP and GaP do, or as nearly as the contact allows", "InGaP₂ is an ordered crystal, which stands for the alloy with equal parts"], "caution": "Some of these results are doubtful; see the notes after them.", "electron_barrier_eV": 0.75, "hole_barrier_eV": 0.99, "hse06_band_gap_eV": 1.73, "interface_energy_J_per_m2": -2.14, "interface_energy_with_no_reservoir_J_per_m2": -1.81, "values_are": "means over the cells", "cells_without_a_result": 0, "barrier_standard_error_eV": 0.14, "barrier_standard_error_is": "from the 0.14 eV by which such a contact's cells usually scatter", "chemical_potentials_against_the_elements_eV": {"In": -0.35, "Ga": -0.64, "P": -0.35, "La": -0.34, "Ni": -0.23}, "cells": [{"contact_face": "(110)", "contact_strains_percent": [5.4, 1.0], "area_angstrom2": 45.7, "formula": "Ga12In13La15Ni22P30", "electron_barrier_eV": 0.75, "hole_barrier_eV": 0.99, "interface_energy_J_per_m2": -2.14, "rough_electron_barriers_at_the_semiconductors_upper_and_lower_faces_from_the_field_in_its_middle_eV": [0.66, 0.83], "k_mesh": [6, 4, 1], "largest_force_eV_per_angstrom": 0.086, "relaxation_settled": true, "thickest_mixed_layer_angstrom": 4.4, "contact_atoms": 37, "contact_atoms_over_3.6_angstrom_from_the_semiconductors": 15, "structure_from_the_learned_potential": {"lattice_angstrom": [[0.0, 5.714, 0.0], [-8.004, 0.0, 0.0], [3.727, 0.11, 42.527]], "species": ["Ni", "La", "Ni", "La", "Ni", "P", "La", "P", "Ni", "P", "La", "Ni", "P", "In", "In", "P", "P", "Ga", "Ga", "In", "In", "P", "P", "Ga", "P", "Ga", "P", "P", "In", "P", "In", "Ga", "P", "Ga", "P", "P", "In", "P", "In", "Ga", "P", "Ga", "P", "P", "In", "P", "In", "Ga", "P", "Ga", "P", "P", "P", "In", "In", "Ga", "Ga", "P", "P", "In", "Ni", "P", "La", "La", "Ni", "P", "Ni", "Ni", "Ni", "P", "La", "P", "Ni", "La", "Ni", "La", "Ni", "Ni", "La", "Ni", "La", "Ni", "Ni", "La", "Ni", "La", "Ni", "Ni", "La", "Ni", "La", "Ni"], "cartesian_positions_angstrom": [[-0.74, 4.766, -17.506], [-7.842, 1.89, -16.964], [-2.806, 0.466, -16.892], [-5.701, 4.873, -15.803], [-4.593, 1.782, -15.793], [-2.412, 2.023, -15.373], [-1.793, 4.806, -14.699], [-6.306, 2.209, -14.472], [-0.76, 2.067, -13.919], [-7.4, 0.344, -13.735], [-3.825, 1.842, -12.655], [-6.712, 1.937, -12.296], [-3.526, 4.679, -12.092], [-6.195, 4.432, -12.029], [-0.969, 3.384, -11.663], [-6.075, 1.255, -10.251], [-1.945, 1.431, -10.05], [-0.104, 5.567, -9.985], [-3.936, 5.762, -9.921], [-6.031, 2.774, -8.114], [-1.991, 2.879, -7.974], [-4.024, 4.393, -8.013], [-7.986, 4.396, -7.941], [-4.002, 0.0, -6.003], [-6.003, 1.308, -6.003], [0.0, 0.0, -6.003], [-2.001, 1.308, -6.003], [-4.002, 4.406, -4.002], [-6.003, 2.857, -4.002], [0.0, 4.406, -4.002], [-2.001, 2.857, -4.002], [-4.002, 0.0, -2.001], [-6.003, 1.308, -2.001], [0.0, 0.0, -2.001], [-2.001, 1.308, -2.001], [-4.002, 4.406, 0.0], [-6.003, 2.857, 0.0], [0.0, 4.406, 0.0], [-2.001, 2.857, 0.0], [-4.002, 0.0, 2.001], [-6.003, 1.308, 2.001], [0.0, 0.0, 2.001], [-2.001, 1.308, 2.001], [-4.002, 4.406, 4.002], [-6.003, 2.857, 4.002], [0.0, 4.406, 4.002], [-2.001, 2.857, 4.002], [-4.002, 0.0, 6.003], [-6.003, 1.308, 6.003], [0.0, 0.0, 6.003], [-2.001, 1.308, 6.003], [-4.022, 4.38, 7.931], [-7.981, 4.386, 8.008], [-1.997, 2.842, 8.017], [-5.988, 2.777, 8.092], [-4.041, 5.574, 9.937], [-7.928, 5.658, 9.978], [-2.094, 1.293, 10.059], [-5.989, 1.408, 10.292], [-3.313, 3.3, 11.448], [-6.105, 2.886, 11.972], [-7.741, 4.491, 12.098], [-0.554, 1.593, 12.646], [-4.823, 5.697, 13.079], [-1.664, 4.445, 13.293], [-5.512, 2.649, 14.063], [-3.328, 2.844, 13.96], [-1.946, 0.815, 14.9], [-6.496, 1.289, 15.416], [-3.0, 4.665, 15.225], [-7.796, 4.226, 15.278], [-0.466, 1.394, 16.38], [-4.88, 5.221, 16.528], [-3.812, 2.028, 16.536], [-6.918, 0.347, 17.586], [-2.133, 5.001, 18.079], [-1.052, 2.236, 18.259], [-4.907, 0.597, 18.905], [-6.343, 3.386, 18.708], [-3.012, 2.018, 19.629], [-7.785, 0.659, 20.273], [-1.056, 3.47, 20.328], [-5.07, 2.036, 20.932], [-3.818, 4.778, 21.016], [-6.994, 3.469, 21.604], [-2.298, 2.026, 22.419], [-1.007, 4.815, 22.376], [-4.975, 3.36, 23.05], [-6.222, 6.202, 23.058], [-3.006, 4.791, 23.795], [-7.663, 3.44, 24.475], [-1.151, 6.209, 24.42]]}, "structure_relaxed_in_r2scan": {"lattice_angstrom": [[0.0, 5.714, 0.0], [-8.004, 0.0, 0.0], [3.705, 0.119, 42.553]], "species": ["Ni", "La", "Ni", "La", "Ni", "P", "La", "P", "Ni", "P", "La", "Ni", "P", "In", "In", "P", "P", "Ga", "Ga", "In", "In", "P", "P", "Ga", "P", "Ga", "P", "P", "In", "P", "In", "Ga", "P", "Ga", "P", "P", "In", "P", "In", "Ga", "P", "Ga", "P", "P", "In", "P", "In", "Ga", "P", "Ga", "P", "P", "P", "In", "In", "Ga", "Ga", "P", "P", "In", "Ni", "P", "La", "La", "Ni", "P", "Ni", "Ni", "Ni", "P", "La", "P", "Ni", "La", "Ni", "La", "Ni", "Ni", "La", "Ni", "La", "Ni", "Ni", "La", "Ni", "La", "Ni", "Ni", "La", "Ni", "La", "Ni"], "cartesian_positions_angstrom": [[-0.682, 4.728, -17.526], [-7.85, 1.898, -16.897], [-2.812, 0.448, -16.902], [-5.698, 4.848, -15.867], [-4.581, 1.785, -15.82], [-2.429, 1.988, -15.358], [-1.782, 4.786, -14.695], [-6.262, 2.239, -14.471], [-0.801, 2.108, -13.886], [-7.401, 0.409, -13.806], [-3.781, 1.846, -12.607], [-6.691, 1.922, -12.307], [-3.518, 4.689, -12.12], [-6.16, 4.427, -12.134], [-0.923, 3.39, -11.618], [-6.098, 1.261, -10.26], [-1.941, 1.424, -10.053], [-0.101, 5.543, -9.982], [-3.946, 5.748, -9.939], [-6.036, 2.769, -8.127], [-2.002, 2.872, -7.98], [-4.037, 4.394, -8.013], [-7.993, 4.382, -7.918], [-4.002, 0.0, -6.003], [-6.003, 1.308, -6.003], [0.0, 0.0, -6.003], [-2.001, 1.308, -6.003], [-4.002, 4.406, -4.002], [-6.003, 2.857, -4.002], [0.0, 4.406, -4.002], [-2.001, 2.857, -4.002], [-4.002, 0.0, -2.001], [-6.003, 1.308, -2.001], [0.0, 0.0, -2.001], [-2.001, 1.308, -2.001], [-4.002, 4.406, 0.0], [-6.003, 2.857, 0.0], [0.0, 4.406, 0.0], [-2.001, 2.857, 0.0], [-4.002, 0.0, 2.001], [-6.003, 1.308, 2.001], [0.0, 0.0, 2.001], [-2.001, 1.308, 2.001], [-4.002, 4.406, 4.002], [-6.003, 2.857, 4.002], [0.0, 4.406, 4.002], [-2.001, 2.857, 4.002], [-4.002, 0.0, 6.003], [-6.003, 1.308, 6.003], [0.0, 0.0, 6.003], [-2.001, 1.308, 6.003], [-4.016, 4.373, 7.921], [-7.963, 4.391, 8.017], [-1.985, 2.848, 8.015], [-5.977, 2.773, 8.1], [-3.991, 5.585, 9.928], [-7.874, 5.667, 9.999], [-2.055, 1.312, 10.055], [-5.936, 1.432, 10.31], [-3.316, 3.279, 11.438], [-6.073, 2.917, 11.973], [-7.705, 4.528, 12.113], [-0.535, 1.598, 12.645], [-4.818, 5.745, 13.117], [-1.669, 4.476, 13.241], [-5.537, 2.69, 14.116], [-3.353, 2.858, 13.923], [-1.938, 0.776, 14.899], [-6.511, 1.328, 15.443], [-3.018, 4.648, 15.221], [-7.866, 4.236, 15.256], [-0.482, 1.42, 16.372], [-4.895, 5.237, 16.5], [-3.747, 2.063, 16.567], [-6.945, 0.32, 17.582], [-2.152, 5.007, 18.022], [-1.095, 2.252, 18.253], [-4.914, 0.549, 18.888], [-6.388, 3.332, 18.67], [-3.011, 1.988, 19.655], [-7.789, 0.633, 20.263], [-1.079, 3.483, 20.352], [-5.104, 2.027, 20.882], [-3.842, 4.755, 21.006], [-7.004, 3.46, 21.615], [-2.318, 2.013, 22.414], [-1.0, 4.816, 22.388], [-4.982, 3.327, 23.025], [-6.238, 6.176, 23.122], [-3.028, 4.754, 23.735], [-7.632, 3.435, 24.44], [-1.181, 6.193, 24.44]]}}], "notes_on_the_results": {"notes": ["in cell 1 the two interfaces together are rich in the semiconductor's anions, as the search could choose among a face's endings and add atoms; a real contact with fewer to draw on could have another barrier", "in its cell the two crystals have mixed, so the interface isn't abrupt: the barrier there is that of the mixed layer found, and not of the contact's own crystal and face, and the interface energy includes the heat of that reaction, as far as this thin cell and short search let it go", "the search could add or remove atoms at the chemical potentials given, as if from a reservoir, and the interface energy includes what that gained; had the two crystals been their only source, with pure elements left over or the alloy's proportions shifted, the same cells would give −1.81 J/m², or less if those elements reacted in turn"]}, "run_times": ["structure search with the learned potential PET-MAD, 2 runs (92 to 175 atoms): 312 to 843 s each on 16 vCPUs (AMD EPYC, Intel Xeon).", "r²SCAN relaxation in our DFT code (92 atoms): 71 s on 16 vCPUs (AMD EPYC).", "r²SCAN single point in our DFT code (92 atoms): 952 s on 16 vCPUs (Intel Xeon)."]}